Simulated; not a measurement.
{"formula": "SrSn", "space_group": "Cmcm", "property": "Mössbauer parameters", "of": {"nucleus": "119Sn"}, "method": {"name": "r²SCAN", "program": "dft", "known_error": "In our tests its isomer shifts missed 27 measured ones by 0.12 mm/s on average, and its splittings were typically a quarter off, and too large for tin(II)."}, "notes": ["The parameters are for atoms at rest. Velocities are for the γ ray of 23.87 keV. The splitting has the sign of eQVzz, for the excited level's tabulated quadrupole moment Q of −132 mb (Stone, IAEA, INDC(NDS)-0833, 2021).", "The isomer shift is against CaSnO₃ or SnO₂, from the density at the nucleus by a straight line that is fitted to the measured shifts of 27 sites. How well it ranks similar crystals hasn't been tested.", "Spin–orbit coupling is left out, which can move the gradients at and beside Sn. In our tests it moved some heavy elements' by next to nothing, and Bi's in Bi₂Se₃ by over half.", "The remaining notes are on the crystal's structure and ground state.", "A crystal with this formula and space group has been made, but this one began from another, predicted structure, and needn't have the same arrangement of atoms."], "values": {"sites": {"Sn": {"isomer_shift_mm_per_s": 2.01, "quadrupole_splitting_mm_per_s": 1.58, "Vzz_1e21_V_per_m2": -18.0, "asymmetry": 0.61, "Vzz_axis": "along a"}}}, "structure": {"cell": {"a": 5.091, "b": 14.954, "c": 7.335}, "sites": [["Sr", "4c", 0, 0.0417, 0.25], ["Sr", "4c", 0, 0.7765, 0.25], ["Sn", "8f", 0, 0.4018, 0.0497]], "relaxed_in": "r²SCAN", "starting_structure": "a calculated one from the Alexandria database"}, "ground_state": {"method": "r²SCAN", "program": "dft", "energy_above_hull_meV_per_atom": 14, "magnetic_order": "none"}, "notes_on_the_results": {"notes": ["By Löwdin's projections, Sn's valence shell holds 1.35 s and 2.98 p electrons, of which the p orbital along the axis of Vzz holds 1.19 electrons, and the two across it 0.90 each on average. These counts move charge from anions to cations, so they compare only between sites with like neighbours, and to about 0.03 electron. In our tests such counts followed large changes of a gradient, but not always those of about 10%. In a few test crystals an s electron was worth about +3.6 mm/s of shift, and a p electron −0.4.", "The remaining notes are on the crystal's structure and ground state.", "The crystal lies 14 meV per atom above another structure of this formula, a measured one (COD 1541229) in space group Cmcm too but with its atoms arranged differently."]}, "run_times": {"this_property": ["r²SCAN single point with electric field gradients, 2 runs (8 atoms): 7 s (648 k-points) and 14 s (1,536 k-points) on 16 vCPUs (AMD EPYC).", "r²SCAN single point (8 atoms, 320 k-points): 42 s on 4 vCPUs (Intel Xeon).", "Together these used 8.4 vCPU-minutes."]}}